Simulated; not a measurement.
{"series": "A molecule parts over two of the surface's atoms (the etchant: HX; the proton's relay: none; the surface: bare In₀.₅Ga₀.₅As(110); the earlier steps: 1 × HX on one Ga; the atoms to which its halves are drawn: Ga and As)", "what_changes": "the halogen X", "about": "These values are gathered from the members' own records, and the series may have further members that aren't given here. A pair of members is compared in the methods that have both. The methods disagree on it if two put it in opposite orders, each by more than any stated margin, and it's otherwise too close to tell if one is within that margin. Signs are counted likewise. A percentage is null where the mean size is within the margin. Agreement between methods doesn't show that they're right.", "quantities": [{"quantity": "the barrier from the lowest earlier minimum on the surface to the saddle, in eV", "methods_and_checks": ["Plane-wave PAW DFT on slabs in VASP 6.6.1, with no zero-point terms. A learned potential proposed the structures, r²SCAN+rVV10 converged them, and any other method is a single point on those. This sort of step hasn't been checked against measurements. Where 17 saddles from the same search were set against experiments, mostly for small molecules on silicon and metals, r²SCAN+rVV10's energy from the gas was off by 0.38 eV on average (70% of their mean size), and too low in 16. These checks, and any counts of repeated searches, are from calculations in our DFT code, another code. The quickest 26 of 28 steps that were searched afresh in both codes had the same sort of outcome, though in one a search found only a part of the path. Their r²SCAN+rVV10 barriers and other energies differed by a mean 0.018 eV (under 2%), and by at most 0.05 eV but for two reaction energies (0.13 and 0.28 eV), whose searches probably found different products. The other 2 weren't compared. RPBE has no dispersion term, so can put a state that dispersion binds, as it does a large adsorbed molecule, far too high. The methods' agreement is therefore also counted without it."], "agreement": {"margin": 0.03, "all methods but RPBE": {"on_each_pair's_order": {"agree": 1, "disagree": 0}}, "all methods": {"on_each_pair's_order": {"agree": 1, "disagree": 0}}, "HSE06-D3(BJ) against r²SCAN+rVV10": {"on_each_pair's_order": {"agree": 1, "disagree": 0}, "mean_difference": 0.06, "mean_absolute_difference_as_percent_of_the_mean_size": 7.4}, "rev-vdW-DF2 against r²SCAN+rVV10": {"on_each_pair's_order": {"agree": 1, "disagree": 0}, "mean_difference": -0.075, "mean_absolute_difference_as_percent_of_the_mean_size": 9.2}, "RPBE against r²SCAN+rVV10": {"on_each_pair's_order": {"agree": 1, "disagree": 0}, "mean_difference": -0.01, "mean_absolute_difference_as_percent_of_the_mean_size": 4.9}}}, {"quantity": "the largest rise on the whole way from the reactants to the products, any desorption included, in eV", "methods_and_checks": ["Plane-wave PAW DFT on slabs in VASP 6.6.1, with no zero-point terms. A learned potential proposed the structures, r²SCAN+rVV10 converged them, and any other method is a single point on those. This sort of step hasn't been checked against measurements. Where 17 saddles from the same search were set against experiments, mostly for small molecules on silicon and metals, r²SCAN+rVV10's energy from the gas was off by 0.38 eV on average (70% of their mean size), and too low in 16. These checks, and any counts of repeated searches, are from calculations in our DFT code, another code. The quickest 26 of 28 steps that were searched afresh in both codes had the same sort of outcome, though in one a search found only a part of the path. Their r²SCAN+rVV10 barriers and other energies differed by a mean 0.018 eV (under 2%), and by at most 0.05 eV but for two reaction energies (0.13 and 0.28 eV), whose searches probably found different products. The other 2 weren't compared. RPBE has no dispersion term, so can put a state that dispersion binds, as it does a large adsorbed molecule, far too high. The methods' agreement is therefore also counted without it."], "agreement": {"margin": 0.03, "all methods but RPBE": {"on_each_pair's_order": {"agree": 1, "disagree": 0}}, "all methods": {"on_each_pair's_order": {"agree": 1, "disagree": 0}}, "HSE06-D3(BJ) against r²SCAN+rVV10": {"on_each_pair's_order": {"agree": 1, "disagree": 0}, "mean_difference": 0.06, "mean_absolute_difference_as_percent_of_the_mean_size": 7.4}, "rev-vdW-DF2 against r²SCAN+rVV10": {"on_each_pair's_order": {"agree": 1, "disagree": 0}, "mean_difference": -0.075, "mean_absolute_difference_as_percent_of_the_mean_size": 9.2}, "RPBE against r²SCAN+rVV10": {"on_each_pair's_order": {"agree": 1, "disagree": 0}, "mean_difference": -0.01, "mean_absolute_difference_as_percent_of_the_mean_size": 4.9}}}, {"quantity": "the saddle's energy from the gas, in eV", "methods_and_checks": ["Plane-wave PAW DFT on slabs in VASP 6.6.1, with no zero-point terms. A learned potential proposed the structures, r²SCAN+rVV10 converged them, and any other method is a single point on those. This sort of step hasn't been checked against measurements. Where 17 saddles from the same search were set against experiments, mostly for small molecules on silicon and metals, r²SCAN+rVV10's energy from the gas was off by 0.38 eV on average (70% of their mean size), and too low in 16. These checks, and any counts of repeated searches, are from calculations in our DFT code, another code. The quickest 26 of 28 steps that were searched afresh in both codes had the same sort of outcome, though in one a search found only a part of the path. Their r²SCAN+rVV10 barriers and other energies differed by a mean 0.018 eV (under 2%), and by at most 0.05 eV but for two reaction energies (0.13 and 0.28 eV), whose searches probably found different products. The other 2 weren't compared. RPBE has no dispersion term, so can put a state that dispersion binds, as it does a large adsorbed molecule, far too high. The methods' agreement is therefore also counted without it."], "agreement": {"margin": 0.03, "all methods but RPBE": {"on_each_pair's_order": {"agree": 1, "disagree": 0}}, "all methods": {"on_each_pair's_order": {"agree": 1, "disagree": 0}}, "HSE06-D3(BJ) against r²SCAN+rVV10": {"on_each_pair's_order": {"agree": 1, "disagree": 0}, "mean_difference": 0.115, "mean_absolute_difference_as_percent_of_the_mean_size": 56.1}, "rev-vdW-DF2 against r²SCAN+rVV10": {"on_each_pair's_order": {"agree": 1, "disagree": 0}, "mean_difference": 0.065, "mean_absolute_difference_as_percent_of_the_mean_size": 31.7}, "RPBE against r²SCAN+rVV10": {"on_each_pair's_order": {"agree": 1, "disagree": 0}, "mean_difference": 0.55, "mean_absolute_difference_as_percent_of_the_mean_size": 268.3}}}, {"quantity": "the adsorption energy, in eV"}, {"quantity": "the reaction energy, in eV", "methods_and_checks": ["Plane-wave PAW DFT on slabs in VASP 6.6.1, with no zero-point terms. A learned potential proposed the structures, r²SCAN+rVV10 converged them, and any other method is a single point on those. This sort of step hasn't been checked against measurements. Where 17 saddles from the same search were set against experiments, mostly for small molecules on silicon and metals, r²SCAN+rVV10's energy from the gas was off by 0.38 eV on average (70% of their mean size), and too low in 16. These checks, and any counts of repeated searches, are from calculations in our DFT code, another code. The quickest 26 of 28 steps that were searched afresh in both codes had the same sort of outcome, though in one a search found only a part of the path. Their r²SCAN+rVV10 barriers and other energies differed by a mean 0.018 eV (under 2%), and by at most 0.05 eV but for two reaction energies (0.13 and 0.28 eV), whose searches probably found different products. The other 2 weren't compared. RPBE has no dispersion term, so can put a state that dispersion binds, as it does a large adsorbed molecule, far too high. The methods' agreement is therefore also counted without it."], "agreement": {"margin": 0.03, "all methods but RPBE": {"on_each_pair's_order": {"agree": 3, "disagree": 0}}, "all methods": {"on_each_pair's_order": {"agree": 2, "disagree": 0, "too_close_to_tell": 1}}, "HSE06-D3(BJ) against r²SCAN+rVV10": {"on_each_pair's_order": {"agree": 3, "disagree": 0}, "mean_difference": 0.1, "mean_absolute_difference_as_percent_of_the_mean_size": 22.4}, "rev-vdW-DF2 against r²SCAN+rVV10": {"on_each_pair's_order": {"agree": 3, "disagree": 0}, "mean_difference": 0.0533, "mean_absolute_difference_as_percent_of_the_mean_size": 11.9}, "RPBE against r²SCAN+rVV10": {"on_each_pair's_order": {"agree": 2, "disagree": 0, "too_close_to_tell": 1}, "mean_difference": 0.497, "mean_absolute_difference_as_percent_of_the_mean_size": 111.2}}}]}